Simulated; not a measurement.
{"formula": "Sr6TeSe5", "space_group": "C2/m", "property": "orbital make-up of the electronic states", "method": {"name": "r²SCAN+rVV10, with Löwdin's projections of the states", "program": "our DFT code", "known_error": "In our tests on 61 crystals, our DFT code and VASP agreed within 0.05 eV on a centre and 1 point on a share nine times in ten, but another choice of orbitals often changes a share by 10 to 60% of itself, and typically moves a centre by 0.1 eV, or by 0.3 for an early metal's d and 0.7 for a metal's p."}, "notes": ["Our DFT code projects the states on free atoms' orbitals, made orthogonal by Löwdin's method, and our own script averages over energy, so counts and shares are approximate.", "A shell's centre is the mean energy of the middle 80% of its filled states, over all its element's atoms, and its marks are the means around their 10% and 90% points. Its count includes its share of the bonds, so a formally empty shell has one too.", "Energies are from the valence-band top, and states are counted down to −17 eV. A shell may have gaps between its marks, so its centre is a mean and needn't be a level. Weight in a distant band can pull a mark far out, and the centre too.", "The shares of the highest filled and the lowest empty state are means over any states that are degenerate with them. Those within 0.3 eV can differ, since a flatter band nearby can outweigh that state.", "The rest of the states lies in shells that aren't named, such as most elements' outer s, or in no orbital, as between the atoms. Most metals' empty p shells aren't projected on, so their neighbours' counts and shares take in part of that weight.", "The empty d shell of Sr is projected on for the shares, and not for the counts.", "The d shell of Sr is wide enough to take in part of the neighbours' states, so its weight in the filled states can be too high.", "These states are calculated without spin–orbit coupling, which would split Se 4p and Te 5p.", "The remaining notes are on the crystal's structure and ground state.", "The gap in r²SCAN+rVV10 is typically 20 to 30% too narrow, by our tests.", "With spin–orbit coupling a gap in r²SCAN+rVV10 is usually too narrow, so it needn't be nearer the real one than the gap without."], "values": {"filled_shells": {"Te 5s": {"electrons_per_atom": 1.8, "centre_eV": -9.48, "lower_mark_eV": -9.5, "upper_mark_eV": -9.4}, "Te 5p": {"electrons_per_atom": 5.5, "centre_eV": -0.99, "lower_mark_eV": -2.1, "upper_mark_eV": -0.4}, "Se 4p": {"electrons_per_atom": 5.5, "centre_eV": -1.33, "lower_mark_eV": -2.2, "upper_mark_eV": -0.7}}, "shares_within_0.3_eV_of_the_valence_band_top_percent": {"Se 4p": 62, "Te 5p": 30, "Sr 4d": 6, "the rest": 2}, "shares_within_0.3_eV_of_the_conduction_band_bottom_percent": {"Sr 4d": 95, "Se 4p": 2, "the rest": 3}, "shares_of_the_highest_filled_state_percent": {"Se 4p": 66, "Te 5p": 31, "Sr 4d": 1, "the rest": 1}, "shares_of_the_lowest_empty_state_percent": {"Sr 4d": 98, "the rest": 2}}, "structure": {"cell": {"a": 7.737, "b": 13.398, "c": 7.733, "beta": 109.5}, "sites": [["Sr", "4i", 0.2582, 0, 0.7443], ["Sr", "8j", 0.2432, 0.3281, 0.7456], ["Te", "2a", 0, 0, 0], ["Se", "2d", 0, 0.5, 0.5], ["Se", "4g", 0, 0.3333, 0], ["Se", "4h", 0, 0.1649, 0.5]], "relaxed_in": "r²SCAN+rVV10", "starting_structure": "a calculated one from the Alexandria database"}, "ground_state": {"method": "r²SCAN+rVV10", "program": "our DFT code", "energy_above_hull_meV_per_atom": 13, "magnetic_order": "none"}, "run_times": {"this_property": ["Our DFT code, r²SCAN+rVV10 single point with density of states, 2 runs (12 atoms, 4×4×4 k-mesh, 648-point k-mesh for the density of states): 49 to 52 s each on 16 vCPUs (AMD EPYC).", "Of these, the runs added for the analysis of the shells (methods run: r²SCAN+rVV10) used 13 vCPU-minutes.", "Of these, the runs added for the analysis of the band edges (methods run: r²SCAN+rVV10) used 14 vCPU-minutes.", "A calculation may also rest on runs that weren't added for it."]}}